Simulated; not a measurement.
{"material": "amorphous SiO₂/largely crystalline HfO₂ with an oxide layer of 75% Th and 25% Mg", "family": "dipole layers between amorphous silica and largely crystalline hafnia", "design": {"dopant": "Th", "codopant": "Mg", "share": 25}, "added_cations_1e14_per_cm2": {"Mg": 1.81, "Th": 5.44}, "method": "Learned potentials made this structure. NEP89 quenched the two films, and PET-MAD relaxed them, and then, with every mass set to 25 u, melted the middle of the stack at 5000 K, held it at 3200 K for 4.5 ps, cooled it to 1400 K in 9 ps and then to 100 K, and relaxed it. r²SCAN at 500 eV (PAW, Γ point, dipole correction) then relaxed it for up to 12 steps, towards 0.12 eV/Å. Atoms tagged 0 stayed where the potentials put them, and those tagged 2 moved as one body. The undoped stacks' and crystalline oxides' values were calculated beforehand in the DFT code, with the same PAW files. A threshold shift is the vacuum step of a blank, which is the same stack with a layer of HfO₂, less this stack's.", "check_against_measurements": "This method missed its check: for six elements, differences between mean shifts were 0.32 V off, where 0.25 was allowed and predicting no change gives 0.44. That supports a large change's direction, and not its size. The other quantities are unchecked. No measured shift was compared for Th.", "limits": "There is no silicon channel, gate metal or fixed charge, and the layer was put at the interface by hand. The potentials have no explicit long-range electrostatics. PET-MAD's energies favour large dipoles more than r²SCAN's do, so it probably exaggerates differences between layers. The slab's free faces can set its gap. The melt's height is fixed by an assumed volume for each oxide, which the added thickness mostly repeats.", "note": "This is one small glass. Its step scatters from glass to glass by 0.6 to 1.2 V, depending on the layer, so only the mean of many is a prediction. A state's shares are as the DFT code divides it among the atoms, and another division would give other shares.", "zero_of_the_shifts": "The blank only adds HfO₂ to HfO₂, which should shift nothing, yet its vacuum step lies 0.26 ± 0.05 V from that of the stack with no layer, for an unknown cause. So the zero of these shifts is unsure by about that much, and those from the blank were mostly more negative than the measured ones.", "threshold_shift_of_all_cells_V": {"mean": -0.426, "standard_error": 0.066, "cells": 126, "mean_from_the_stack_with_no_layer": -0.151}, "r2SCAN": {"vacuum_step_hafnia_less_silica_eV": -1.291, "slab_gap_eV": 4.39, "highest_filled_state_shares": {"O": 0.95, "Si": 0.02, "Hf": 0.0, "Th": 0.03, "Mg": 0.01}, "lowest_empty_state_shares": {"O": 0.4, "Si": 0.0, "Hf": 0.59, "Th": 0.0, "Mg": 0.0}, "threshold_shift_V": 0.375, "largest_force_left_eV_per_angstrom": 0.099, "dopants": {"Mg": {"effective_coordination_number": 4.23, "oxygen_bond_angstrom": 2.044, "share_of_its_oxygens_on_Si": 0.67, "share_of_its_oxygens_on_Hf": 0.22}, "Th": {"effective_coordination_number": 5.65, "oxygen_bond_angstrom": 2.342, "share_of_its_oxygens_on_Si": 0.69, "share_of_its_oxygens_on_Hf": 0.24}}, "Si_O_Si_bridges": 37, "oxygens_on_one_Si": 22, "O_O_bonds": 0}, "structure_from_the_learned_potentials": {"cell_angstrom": [10.5, 10.5, 30.0], "elements": "O O O O O O O O O O Si O O Si O Si O Si Si Si O O Si O Si Si O O O O O O O O O Si Si Si Si O O O O Si Si Si Si O O O O O O Si O Si Si Si O Si Si O O O Si O O O O O O O O O Hf O O Hf O O O O Hf Hf O Hf Hf O O O O O O O Hf Hf Hf O O O Hf O O O O Hf O O O O O Hf Hf O O O O Hf O O O Hf Hf O O Hf Hf O O O Hf O Hf O O Hf Hf O Hf O Hf O O O O O O O O O Th O O Mg O Th O O Th O Th O Th O Th Mg", "tags": "1111110101100110011011001100011111101000000011001010110101000101010000002122121222221111211211111221122111122212122222112121221122222111112122111111111111111111111111", "positions_angstrom": [[2.196, 1.506, 15.356], [1.464, 0.025, 13.432], [8.411, 9.661, 10.332], [2.003, 5.318, 10.572], [8.081, 4.531, 13.38], [4.886, 6.763, 13.75], [4.453, 9.65, 7.042], [10.214, 4.025, 10.732], [8.537, 1.467, 6.594], [8.906, 6.351, 11.408], [2.328, 10.473, 14.84], [7.376, 3.233, 5.281], [0.946, 4.693, 7.283], [3.847, 4.2, 17.542], [5.945, 0.044, 10.846], [6.876, 3.673, 9.204], [5.668, 2.308, 6.806], [1.478, 5.693, 16.074], [1.368, 3.866, 10.538], [7.638, 4.477, 6.322], [7.572, 4.617, 10.304], [6.968, 2.117, 9.671], [7.037, 1.801, 6.066], [3.736, 7.984, 9.101], [7.968, 3.595, 14.706], [9.886, 10.085, 9.821], [4.227, 7.091, 6.695], [0.634, 2.072, 6.874], [2.06, 8.692, 7.176], [8.04, 7.203, 13.988], [3.924, 10.098, 14.975], [4.52, 6.446, 11.071], [0.666, 5.109, 13.218], [1.839, 8.184, 12.238], [4.779, 4.189, 12.137], [10.15, 5.696, 7.306], [8.466, 8.759, 13.826], [1.544, 3.213, 7.612], [5.978, 0.838, 9.453], [6.539, 0.26, 5.689], [0.088, 8.867, 9.008], [5.784, 6.479, 8.671], [7.687, 3.846, 7.82], [4.573, 2.698, 7.932], [7.059, 9.407, 11.162], [5.024, 7.3, 9.847], [0.469, 8.68, 7.426], [9.09, 5.178, 6.181], [6.309, 8.032, 10.662], [5.279, 3.87, 8.846], [4.262, 1.728, 13.155], [10.352, 9.984, 6.65], [9.172, 2.481, 14.845], [3.69, 3.11, 12.635], [9.738, 0.863, 8.781], [0.796, 9.379, 12.448], [5.798, 6.813, 7.064], [9.162, 5.228, 10.308], [4.536, 1.378, 8.888], [9.944, 0.983, 7.18], [3.575, 8.362, 7.512], [3.036, 3.817, 13.984], [6.461, 5.6, 6.235], [0.916, 2.382, 19.061], [6.073, 9.755, 6.905], [3.525, 2.623, 17.866], [9.519, 5.755, 8.8], [6.605, 8.215, 6.753], [3.15, 3.108, 7.271], [6.627, 10.364, 8.321], [1.504, 2.949, 9.2], [10.481, 7.232, 6.909], [4.489, 1.383, 22.902], [9.511, 7.969, 20.653], [0.986, 8.104, 24.292], [0.984, 9.358, 22.708], [9.659, 0.602, 17.283], [6.235, 5.52, 23.191], [2.441, 6.466, 14.991], [0.989, 6.633, 22.904], [6.235, 4.145, 24.662], [7.983, 9.36, 22.709], [9.736, 5.522, 23.191], [4.488, 2.853, 24.293], [6.353, 1.095, 16.935], [0.949, 3.791, 20.607], [9.731, 1.232, 19.279], [9.648, 5.242, 21.068], [7.986, 6.636, 22.901], [4.46, 0.18, 19.066], [2.87, 2.763, 20.628], [0.989, 4.107, 22.712], [6.245, 0.054, 21.06], [8.059, 2.364, 18.968], [2.609, 6.527, 19.194], [0.99, 9.138, 20.581], [2.647, 1.295, 19.277], [2.738, 1.705, 24.719], [2.736, 4.146, 24.67], [7.961, 10.25, 19.086], [7.889, 3.834, 20.506], [9.731, 1.706, 24.719], [2.738, 6.957, 24.719], [6.26, 5.095, 21.12], [9.674, 2.762, 20.81], [7.455, 6.022, 17.2], [2.87, 8.035, 20.572], [6.236, 9.397, 24.667], [7.987, 1.388, 22.893], [4.486, 6.635, 22.9], [2.651, 0.048, 21.02], [9.734, 0.27, 23.192], [4.544, 4.073, 20.679], [6.235, 6.954, 24.718], [9.736, 6.956, 24.717], [4.492, 9.359, 22.706], [4.483, 4.108, 22.71], [2.736, 0.271, 23.191], [3.477, 7.752, 17.88], [1.088, 10.332, 18.936], [0.985, 1.383, 22.908], [4.525, 9.271, 20.577], [4.488, 8.104, 24.291], [9.858, 0.016, 20.986], [2.736, 9.397, 24.66], [7.986, 2.854, 24.288], [6.418, 1.088, 18.932], [2.608, 5.257, 17.232], [7.986, 4.112, 22.706], [6.241, 1.703, 24.716], [7.985, 8.105, 24.292], [9.735, 4.148, 24.663], [6.238, 0.268, 23.191], [2.769, 5.324, 21.029], [8.006, 4.655, 15.945], [9.761, 6.414, 19.398], [7.776, 9.065, 20.657], [5.966, 7.077, 16.637], [0.986, 2.856, 24.296], [4.93, 4.139, 16.385], [2.737, 5.518, 23.196], [9.731, 9.398, 24.664], [8.054, 5.18, 18.97], [6.105, 8.096, 20.247], [1.665, 9.309, 15.754], [2.194, 3.0, 11.745], [0.858, 7.743, 19.013], [7.395, 9.383, 12.737], [0.298, 10.273, 11.156], [4.294, 5.034, 18.896], [4.712, 2.003, 15.419], [0.409, 6.766, 16.567], [0.907, 5.226, 19.196], [9.498, 6.074, 13.227], [0.79, 4.276, 15.779], [4.129, 7.847, 15.812], [9.976, 8.692, 13.155], [6.666, 2.648, 14.659], [0.828, 3.008, 14.075], [8.604, 9.612, 15.194], [6.388, 5.879, 12.465], [5.921, 2.726, 20.118], [10.369, 8.999, 17.003], [8.723, 7.42, 17.85], [2.689, 6.129, 12.597], [8.209, 0.967, 15.956]]}, "structure_after_r2SCAN": {"cell_angstrom": [10.5, 10.5, 30.0], "elements": "O O O O O O O O O O Si O O Si O Si O Si Si Si O O Si O Si Si O O O O O O O O O Si Si Si Si O O O O Si Si Si Si O O O O O O Si O Si Si Si O Si Si O O O Si O O O O O O O O O Hf O O Hf O O O O Hf Hf O Hf Hf O O O O O O O Hf Hf Hf O O O Hf O O O O Hf O O O O O Hf Hf O O O O Hf O O O Hf Hf O O Hf Hf O O O Hf O Hf O O Hf Hf O Hf O Hf O O O O O O O O O Th O O Mg O Th O O Th O Th O Th O Th Mg", "tags": "1111110101100110011011001100011111101000000011001010110101000101010000002122121222221111211211111221122111122212122222112121221122222111112122111111111111111111111111", "positions_angstrom": [[1.946, 1.536, 15.438], [1.29, 0.085, 13.468], [8.372, 9.625, 10.316], [1.89, 5.339, 10.524], [7.832, 4.451, 13.372], [4.615, 6.804, 13.771], [4.453, 9.65, 7.042], [10.136, 3.978, 10.686], [8.537, 1.467, 6.594], [8.918, 6.353, 11.412], [2.046, 10.498, 14.932], [7.376, 3.233, 5.281], [0.946, 4.693, 7.283], [3.447, 4.243, 17.552], [5.912, 0.032, 10.832], [6.876, 3.673, 9.204], [5.668, 2.308, 6.806], [1.123, 5.737, 15.99], [1.286, 3.873, 10.515], [7.638, 4.477, 6.322], [7.537, 4.639, 10.298], [6.969, 2.116, 9.676], [7.037, 1.801, 6.066], [3.736, 7.984, 9.101], [7.787, 3.497, 14.693], [9.846, 10.075, 9.808], [4.227, 7.091, 6.695], [0.634, 2.072, 6.874], [2.06, 8.692, 7.176], [7.93, 7.167, 13.982], [3.631, 10.108, 15.064], [4.438, 6.427, 11.057], [0.539, 5.067, 13.127], [1.701, 8.239, 12.277], [4.643, 4.222, 12.236], [10.15, 5.696, 7.306], [8.315, 8.735, 13.815], [1.544, 3.213, 7.612], [5.978, 0.838, 9.453], [6.539, 0.26, 5.689], [0.088, 8.867, 9.008], [5.784, 6.479, 8.671], [7.687, 3.846, 7.82], [4.573, 2.698, 7.932], [7.009, 9.38, 11.131], [4.992, 7.267, 9.842], [0.469, 8.68, 7.426], [9.09, 5.178, 6.181], [6.253, 8.007, 10.66], [5.279, 3.87, 8.846], [4.124, 1.734, 13.185], [10.352, 9.984, 6.65], [9.033, 2.441, 14.753], [3.554, 3.125, 12.676], [9.738, 0.863, 8.781], [0.655, 9.429, 12.474], [5.798, 6.813, 7.064], [9.123, 5.236, 10.304], [4.536, 1.378, 8.888], [9.944, 0.983, 7.18], [3.575, 8.362, 7.512], [2.87, 3.78, 14.036], [6.461, 5.6, 6.235], [0.406, 2.403, 19.056], [6.073, 9.755, 6.905], [3.078, 2.686, 17.901], [9.519, 5.755, 8.8], [6.605, 8.215, 6.753], [3.15, 3.108, 7.271], [6.627, 10.364, 8.321], [1.504, 2.949, 9.2], [10.481, 7.232, 6.909], [3.955, 1.396, 22.888], [8.99, 7.994, 20.616], [0.453, 8.117, 24.278], [0.45, 9.371, 22.695], [9.154, 0.619, 17.291], [5.702, 5.532, 23.178], [2.135, 6.487, 14.936], [0.455, 6.645, 22.89], [5.701, 4.158, 24.648], [7.449, 9.373, 22.695], [9.202, 5.534, 23.178], [3.955, 2.865, 24.28], [5.868, 1.012, 16.978], [0.435, 3.817, 20.581], [9.216, 1.251, 19.258], [9.154, 5.262, 21.063], [7.452, 6.648, 22.888], [3.933, 0.204, 19.071], [2.348, 2.777, 20.633], [0.456, 4.12, 22.698], [5.714, 0.062, 21.046], [7.525, 2.365, 18.975], [2.13, 6.559, 19.191], [0.472, 9.167, 20.567], [2.138, 1.332, 19.264], [2.204, 1.718, 24.706], [2.202, 4.159, 24.656], [7.452, 10.242, 19.096], [7.356, 3.838, 20.494], [9.198, 1.719, 24.705], [2.205, 6.969, 24.706], [5.736, 5.108, 21.116], [9.155, 2.794, 20.784], [7.082, 5.925, 17.147], [2.341, 8.05, 20.593], [5.702, 9.409, 24.653], [7.453, 1.401, 22.879], [3.953, 6.648, 22.886], [2.123, 0.074, 21.014], [9.2, 0.283, 23.179], [4.027, 4.074, 20.672], [5.701, 6.967, 24.705], [9.203, 6.969, 24.704], [3.959, 9.372, 22.693], [3.95, 4.12, 22.697], [2.202, 0.283, 23.178], [3.1, 7.772, 17.948], [0.588, 10.35, 18.927], [0.452, 1.396, 22.895], [3.988, 9.276, 20.551], [3.954, 8.117, 24.278], [9.341, 0.04, 20.981], [2.203, 9.41, 24.647], [7.453, 2.867, 24.274], [5.91, 1.073, 18.964], [2.222, 5.299, 17.18], [7.453, 4.125, 22.692], [5.707, 1.716, 24.702], [7.452, 8.118, 24.279], [9.201, 4.161, 24.649], [5.705, 0.28, 23.177], [2.243, 5.342, 21.018], [7.743, 4.562, 15.928], [9.279, 6.422, 19.395], [7.247, 9.066, 20.655], [5.632, 7.04, 16.625], [0.453, 2.869, 24.282], [4.624, 4.155, 16.478], [2.204, 5.531, 23.182], [9.198, 9.41, 24.65], [7.574, 5.17, 18.966], [5.575, 8.104, 20.272], [1.315, 9.369, 15.814], [2.113, 3.038, 11.739], [0.371, 7.754, 19.006], [7.258, 9.337, 12.718], [0.216, 10.309, 11.161], [3.818, 5.079, 18.92], [4.425, 2.019, 15.45], [0.075, 6.847, 16.442], [0.417, 5.233, 19.146], [9.33, 5.944, 13.243], [0.433, 4.333, 15.672], [3.788, 7.836, 15.849], [9.825, 8.792, 13.184], [6.56, 2.444, 14.816], [0.656, 2.982, 14.025], [8.314, 9.586, 15.192], [6.194, 5.932, 12.546], [5.409, 2.733, 20.142], [9.952, 9.007, 16.993], [8.337, 7.338, 17.762], [2.503, 6.16, 12.557], [7.781, 0.978, 15.9]]}, "run_times": ["melt and quench of 2 cells with the learned potential PET-MAD, 64 runs (166 atoms): 3,061 to 6,061 s each on 4 vCPUs (AMD EPYC, Intel Xeon).", "r²SCAN relaxation, 127 runs (166 atoms): 162 to 914 s each on 16 vCPUs (AMD EPYC, Intel Xeon).", "HSE06 single point, 4 runs (166 atoms): 492 to 948 s each on 16 vCPUs (AMD EPYC, Intel Xeon)."]}